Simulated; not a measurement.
{"formula": "Y2Ni7Zn3", "space_group": "P2/m", "property": "orbital make-up of the electronic states", "method": {"name": "r²SCAN, with Löwdin's projections of the states", "program": "our DFT code", "known_error": "In our tests on 61 crystals, our DFT code and VASP agreed within 0.05 eV on a centre and 1 point on a share nine times in ten, but another choice of orbitals often changes a share by 10 to 60% of itself, and typically moves a centre by 0.1 eV, or by 0.3 for an early metal's d and 0.7 for a metal's p."}, "notes": ["Our DFT code projects the states on free atoms' orbitals, made orthogonal by Löwdin's method, and our own script averages over energy, so counts and shares are approximate.", "A shell's centre is the mean energy of the middle 80% of its filled states, over all its element's atoms, and its marks are the means around their 10% and 90% points. Its count includes its share of the bonds, so a formally empty shell has one too.", "In our tests against measurement (in arXiv:1505.05245 and arXiv:2007.11150), r²SCAN put the d states of Zn and Cd 1.6 to 3.2 eV too high.", "Energies are from the Fermi level, and states are counted down to −12 eV, or −17 for Y 4d and Zn 3d. A shell may have gaps between its marks, so its centre is a mean and needn't be a level. Weight in a distant band can pull a mark far out, and the centre too.", "Densities of states are of both spins, and are converged to about 5%, except beside narrow peaks and in dips. Those at the Fermi level are averaged over about 0.1 eV, so beside a steep edge they take in its tail.", "The rest of the states lies in shells that aren't named, such as most elements' outer s, or in no orbital, as between the atoms. Most metals' empty p shells aren't projected on, so their neighbours' counts and shares take in part of that weight.", "The d shell of Y is wide enough to take in part of the neighbours' states, so its weight in the filled states and at the Fermi level can be too high."], "values": {"filled_shells": {"Y 4d": {"electrons_per_atom": 2.3, "centre_eV": -2.76, "lower_mark_eV": -5.9, "upper_mark_eV": -0.6}, "Ni 3d": {"electrons_per_atom": 8.9, "centre_eV": -1.82, "lower_mark_eV": -3.3, "upper_mark_eV": -0.7}, "Zn 3d": {"electrons_per_atom": 9.9, "centre_eV": -7.46, "lower_mark_eV": -7.8, "upper_mark_eV": -7.1}}, "states_at_the_fermi_level_per_eV_per_atom": 0.54, "mean_states_per_eV_per_atom_in_ranges_from_the_fermi_level": {"−1.5 to 0 eV": 1.56, "−0.3 to 0 eV": 0.49, "0 to 0.3 eV": 0.61, "0 to 1.5 eV": 0.58}, "shares_at_the_fermi_level_percent": {"Ni 3d": 58, "Y 4d": 16, "Zn 3d": 1, "the rest": 25}, "states_at_the_fermi_level_per_eV_per_atom_of_its_element": {"Y 4d": 0.51, "Ni 3d": 0.54, "Zn 3d": 0.016}}, "structure": {"cell": {"a": 4.915, "b": 3.992, "c": 8.575, "beta": 90.85}, "sites": [["Y", "2m", 0.251, 0, 0.2422], ["Ni", "1b", 0, 0.5, 0], ["Ni", "1e", 0.5, 0.5, 0], ["Ni", "1f", 0, 0.5, 0.5], ["Ni", "2m", 0.2404, 0, 0.578], ["Ni", "2m", 0.2494, 0, 0.9218], ["Zn", "1h", 0.5, 0.5, 0.5], ["Zn", "2n", 0.241, 0.5, 0.7543]], "relaxed_in": "r²SCAN", "starting_structure": "a guess, made by putting other elements into another crystal's structure, and relaxing or resizing it with learned potentials"}, "ground_state": {"method": "r²SCAN", "program": "our DFT code", "energy_above_hull_meV_per_atom": 0, "magnetic_order": "none"}, "notes_on_the_results": {"notes": ["Within 1.5 eV of the Fermi level the density of states, per eV and atom and averaged over about 0.1 eV, is highest (3.51) at −0.85 eV. It stays above half of that from −1.13 to −0.68 eV. Within 1.5 eV of the Fermi level it is lowest (0.39) at the upper end of that range."]}, "run_times": {"this_property": ["Our DFT code, r²SCAN single point with density of states (12 atoms, 252 k-points, 1,904-point k-mesh for the density of states): 57 s on 16 vCPUs (AMD EPYC)."]}}